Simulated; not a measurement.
{"formula": "SbSBr", "space_group": "Pnma", "property": "the band gap in the modified Becke–Johnson potential, a semilocal stand-in for a hybrid", "method": {"name": "the mBJ potential, starting from the crystal as relaxed in r²SCAN+rVV10", "program": "VASP 6.6.1", "run_in": "mBJ", "in_general": "Tran and Blaha's potential (2009) is made for gaps. It is self-consistent on the ground state's structure and magnetic order, without spin–orbit coupling. In our tests against measured gaps, it erred by 0.2 eV without bias for 29 common s–p semiconductors, where r²SCAN was 0.55 too low. mBJ averaged 0.7 too low for wide-gap insulators, 0.4 for empty d shells and 1.3 for copper(I). Open d shells can be far off. VASP gives the potential and its levels, and our own scripts find the band edges.", "caveats": ["The authors of mBJ fitted its two parameters to the measured band gaps of 23 solids, and this crystal may have been among them."]}, "values": {"band_gap_in_mBJ_in_eV": 2.24, "excess_of_the_least_direct_gap_over_the_band_gap_in_mBJ_in_eV": 0.14}, "structure": {"cell": {"a": 8.332, "b": 3.948, "c": 9.774}, "sites": [["Sb", "4c", 0.1199, 0.25, 0.1331], ["S", "4c", 0.339, 0.25, 0.4531], ["Br", "4c", 0.0129, 0.25, 0.6762]], "relaxed_in": "r²SCAN+rVV10", "starting_structure": "a measured one from the Crystallography Open Database"}, "notes_on_the_results": {"notes": ["Band gap in mBJ, by VASP, on the structure that r²SCAN+rVV10 gave: 2.24 eV, indirect, from a point near k = (0, 0.22, 0) to a point near k = (0.25, 0, 0.33). The least direct gap is 2.38 eV, at a point near k = (0.2, 0, 0.34). Here k is in the reciprocal axes of the conventional cell.", "The potential's strength c, which follows from the cell's mean of |∇ρ|/ρ, is 1.26. Becke and Johnson's own potential has c = 1.", "Band gap in r²SCAN+rVV10 itself, by our DFT code in the ground state: 1.96 eV, indirect, from a point near k = (0, 0.22, 0) to a point near k = (0.25, 0, 0.33)."]}, "run_times": {"this_calculation": ["VASP, mBJ ground state and band-edge search (12 atoms, 36 k-points): 9.3 min on 16 vCPUs (Intel Xeon)."]}}